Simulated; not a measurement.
{"formula": "BaLa2YRu", "space_group": "P4/mmm", "property": "Mössbauer parameters", "of": {"nucleus": "99Ru"}, "method": {"name": "r²SCAN", "program": "dft", "known_error": "In our tests its isomer shifts missed 11 measured ones by 0.06 mm/s on average, of a range of 1.9."}, "notes": ["The parameters are for atoms at rest. Velocities are for the γ ray of 89.4 keV. The coupling is eQVzz, for the excited level's tabulated quadrupole moment Q of +231 mb (Stone, IAEA, INDC(NDS)-0833, 2021).", "The isomer shift is against Ru metal, from the density at the nucleus by a straight line that is fitted to the measured shifts of 11 sites. Four of those are complex ions, which we calculated in salts of our own choice. We haven't compared this nucleus's calculated couplings with measured ones."], "structure": {"cell": {"a": 5.627, "c": 5.749}, "sites": [["Ba", "1a", 0, 0, 0], ["La", "2e", 0, 0.5, 0.5], ["Y", "1c", 0.5, 0.5, 0], ["Ru", "1d", 0.5, 0.5, 0.5]], "relaxed_in": "r²SCAN", "starting_structure": "a calculated one from the Alexandria database"}, "values": {"sites": {"Ru": {"isomer_shift_mm_per_s": 0.21, "quadrupole_coupling_mm_per_s": -0.46, "Vzz_1e21_V_per_m2": -5.97, "asymmetry": 0, "Vzz_axis": "along c (towards a neighbouring Y)"}}}, "ground_state": {"method": "r²SCAN", "program": "dft", "energy_above_hull_meV_per_atom": 96, "magnetic_order": "none"}, "notes_on_the_results": {"notes": ["By Löwdin's projections, Ru's d orbitals hold 7.57 electrons, and dxy + dx²−y² − (dxz + dyz)/2 − dz² is −0.03, with z along the axis of Vzz. These counts move charge from anions to cations, so they compare only between sites with like neighbours, and to about 0.03 electron. A positive imbalance makes Vzz more positive, but uneven p orbitals, which aren't counted, often outweigh it."]}, "run_times": {"this_property": ["r²SCAN single point with electric field gradients, 2 runs (5 atoms): 19 s (1,008 k-points) and 22 s (2,178 k-points) on 4 vCPUs.", "r²SCAN single point (5 atoms, 490 k-points): 22 s on 4 vCPUs (Intel Xeon).", "Together these used 4.2 vCPU-minutes."]}}